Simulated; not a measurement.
{"formula": "La2CoCu", "space_group": "P4/mmm", "property": "relaxed structure and formation energy", "method": {"name": "r²SCAN", "program": "dft", "known_error": "On magnetic metals in our tests, it missed measured formation enthalpies by 0.08 eV per atom and volumes by 2% on average. Its competing phases and elements may have used any of our builds. Put on one zero, their energies agreed within 0.13 meV per atom in nine of ten, but about one magnetic run in fifty ended in another state."}, "notes": ["A learned potential took the relaxation's first steps, and DFT finished it. No distortion of lower symmetry was looked for, except any that an order of spins or orbitals brings, so the crystal may be unstable against one.", "The hull is built from a list of measured and predicted phases of these elements, in the same method. Most of those were relaxed by a learned potential and then loosely by DFT, which in a few left the potential's cell as it was.", "In our tests the cohesive energies of 22 transition metals missed by 0.4 eV per atom on average, and a compound carries its elements' errors in proportion.", "The states at the Fermi level are averaged over about 0.1 eV.", "The formation energy is relative to double hcp La, ferromagnetic fcc Co (lower in r²SCAN than its usual form) and fcc Cu.", "r²SCAN puts the magnetic metals Cr, Fe and Co too low in energy beside many of their compounds, so one that has been made can seem unstable, most of all where that element is among its competing phases. In our tests, the formation energies of CoSb, Co₂P, Zr₂Co, HfCo₂, FeGe, FeSi and Cr₃Si lay about 0.1 to 0.2 eV per atom above measured ones, but those of Pt's alloys with Cr or Fe (CrPt₃, FePt, FePt₃ and Fe₃Pt) lay about as far below.", "r²SCAN can give a metal moments that are too large, or that the real one lacks, and can choose the wrong order."], "values": {"formation_energy_eV_per_atom": -0.032, "energy_above_hull_meV_per_atom": 84, "cohesive_energy_eV_per_atom": 4.15, "band_gap_eV": 0.0, "states_at_fermi_level_per_eV_per_atom": 0.79, "unenhanced_sommerfeld_coefficient_mJ_per_K2_per_mol_of_atoms": 1.85, "density_g_per_cm3": 7.06, "volume_Å3_per_atom": 23.54, "magnetic_order": "antiferromagnetic", "kind_of_order_is_decided_in_this_method": true, "net_moment_μB_per_formula_unit": 0.0, "dimensions_of_bonding": 3, "is_polar": false, "nearest_neighbours_Å": {"La–Co": 3.09, "La–Cu": 3.16}, "neighbours": {"La": "4 Co at 3.09 Å, 4 Cu at 3.16 Å and 6 La (1 at 3.53, 4 at 3.59 and 1 at 3.78 Å)", "Co": "8 La at 3.09 Å [cube]", "Cu": "8 La at 3.16 Å"}, "shortest_distances_of_other_pairs_Å": {"Co–Co": 3.59, "Cu–Cu": 3.59, "Co–Cu": 3.66}, "lowest_mixture_of_other_formulas": [{"formula": "LaCo", "space_group": "P6_3/mmc", "share_of_atoms": 0.5, "formation_energy_eV_per_atom": -0.07, "structure_is_from": "our own calculations"}, {"formula": "LaCu", "space_group": "Pnma", "share_of_atoms": 0.5, "formation_energy_eV_per_atom": -0.162, "structure_is_from": "the Materials Project"}], "energy_above_that_mixture_meV_per_atom": 84}, "structure": {"cell": {"a": 3.589, "c": 7.311}, "sites": [["La", "2g", 0, 0, 0.2417], ["Co", "1c", 0.5, 0.5, 0], ["Cu", "1d", 0.5, 0.5, 0.5]], "relaxed_in": "r²SCAN", "before_relaxation": {"source": "a guess, made by putting other elements into a known structure and scaling its cell", "space_group": "P4/mmm", "cell": {"a": 3.488, "c": 7.615}, "sites": [["La", "2g", 0, 0, 0.2239], ["Co", "1c", 0.5, 0.5, 0], ["Cu", "1d", 0.5, 0.5, 0.5]]}}, "notes_on_the_results": {"notes": ["Another structure of this formula, one from Alexandria in space group P2_1/m, lies 25 meV per atom above the crystal."]}, "run_times": {"relaxation_and_ground_state": ["The learned potential PET-OMat, first guess at the structure, which DFT may not use (4 atoms): 11 s on 4 vCPUs (Intel Xeon).", "r²SCAN single point, 10 runs: from 8 s (4 atoms, 486 k-points, light settings) to 66 s (8 atoms, 484 k-points, spin-polarised) on 4 vCPUs (Intel Xeon), summing to 4.7 min.", "r²SCAN relaxation (4 atoms, 432 k-points, spin-polarised, 5 steps): 35 s on 4 vCPUs (Intel Xeon).", "r²SCAN relaxation, 2 runs (spin-polarised): 10 s (8 atoms, 256 k-points, 4 steps) and 21 s (4 atoms, 2,250 k-points, 5 steps) on 16 vCPUs (AMD EPYC).", "r²SCAN single point with band energies (8 atoms, 484 k-points, bands at 130 k-points, spin-polarised): 14 s on 16 vCPUs (AMD EPYC).", "Together these used 34 vCPU-minutes."]}}